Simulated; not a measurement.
{"formula": "Mg2IrIn", "space_group": "P6_3/mmc", "property": "orbital make-up of the electronic states", "method": {"name": "r²SCAN, with Löwdin's projections of the states", "program": "our DFT code", "known_error": "In our tests on 61 crystals, our DFT code and VASP agreed within 0.05 eV on a centre and 1 point on a share nine times in ten, but another choice of orbitals often changes a share by 10 to 60% of itself, and typically moves a centre by 0.1 eV, or by 0.3 for an early metal's d and 0.7 for a metal's p."}, "notes": ["Our DFT code projects the states on free atoms' orbitals, made orthogonal by Löwdin's method, and our own script averages over energy, so counts and shares are approximate.", "A shell's centre is the mean energy of the middle 80% of its filled states, over all its element's atoms, and its marks are the means around their 10% and 90% points. Its count includes its share of the bonds, so a formally empty shell has one too.", "Energies are from the Fermi level, and states are counted down to −12 eV, or −17 for In 5s and In 5p. A shell may have gaps between its marks, so its centre is a mean and needn't be a level. Weight in a distant band can pull a mark far out, and the centre too.", "Densities of states are of both spins, and are converged to about 5%, except beside narrow peaks and in dips. Those at the Fermi level are averaged over about 0.1 eV, so beside a steep edge they take in its tail.", "The rest of the states lies in shells that aren't named, such as most elements' outer s, or in no orbital, as between the atoms. Most metals' empty p shells aren't projected on, so their neighbours' counts and shares take in part of that weight.", "These states are calculated without spin–orbit coupling, which would split In 5p and Ir 5d."], "structure": {"cell": {"a": 4.625, "c": 8.282}, "sites": [["Mg", "4f", "1/3", "2/3", 0.578], ["Ir", "2c", "1/3", "2/3", 0.25], ["In", "2b", 0, 0, 0.25]], "relaxed_in": "r²SCAN", "starting_structure": "a calculated one from the Open Quantum Materials Database"}, "values": {"filled_shells": {"Ir 5d": {"electrons_per_atom": 8.5, "centre_eV": -2.37, "lower_mark_eV": -3.7, "upper_mark_eV": -1.2}, "In 5s": {"electrons_per_atom": 1.4, "centre_eV": -6.08, "lower_mark_eV": -8.1, "upper_mark_eV": -2.3}, "In 5p": {"electrons_per_atom": 2.7, "centre_eV": -3.13, "lower_mark_eV": -5.7, "upper_mark_eV": -0.5}}, "states_at_the_fermi_level_per_eV_per_atom": 0.45, "mean_states_per_eV_per_atom_in_ranges_from_the_fermi_level": {"−1.5 to 0 eV": 0.41, "−0.3 to 0 eV": 0.43, "0 to 0.3 eV": 0.55, "0 to 1.5 eV": 0.3}, "shares_at_the_fermi_level_percent": {"In 5p": 39, "Ir 5d": 26, "In 5s": 4, "the rest": 30}, "states_at_the_fermi_level_per_eV_per_atom_of_its_element": {"Ir 5d": 0.47, "In 5s": 0.076, "In 5p": 0.7}}, "ground_state": {"method": "r²SCAN", "program": "our DFT code", "energy_above_hull_meV_per_atom": 0, "magnetic_order": "none"}, "notes_on_the_results": {"notes": ["Within 1.5 eV of the Fermi level the density of states, per eV and atom and averaged over about 0.1 eV, is highest (0.59) at +0.20 eV. It stays above half of that from −1.33 to +0.62 eV. Within 1.5 eV of the Fermi level it is lowest (0.16) at +1.25 eV."]}, "run_times": {"this_property": ["Our DFT code, r²SCAN single point with density of states (8 atoms, 405 k-points, 2,048-point k-mesh for the density of states): 26 s on 4 vCPUs (AMD EPYC)."]}}